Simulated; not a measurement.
{"property": "hyperfine couplings of a paramagnetic defect, as ESR and ENDOR would see them", "host": "hafnon, HfSiO₄", "formula": "HfSiO4", "defect": "Sn on a site of Hf", "symbol": "Sn_Hf", "charge": -1, "spin_S": "1/2", "method": "Every coupling is calculated by DFT, and not measured, in the plane-wave PAW program VASP 6.6.1 (a patched build), with the tensors as in Szász, Hornos, Marsman and Gali (Phys. Rev. B 88, 075202). Each is under its method's name: the screened hybrid HSE06; DD-PBE0, an unscreened hybrid with a share of 1/ε∞ = 0.269 of exact exchange (with ε∞ from r²SCAN in our DFT code); the meta-GGA r²SCAN; or the GGA PBEsol. With less exact exchange a trapped carrier tends to spread further. The cell has 180 sites, on r²SCAN's lattice from our DFT code, with the Γ point alone, a cutoff of 400 eV and the PAW files Hf_sv, O, Si_GW and Sn_d_GW. The starting structure and the spin came from an earlier search over sites, shapes and spins, in r²SCAN and HSE06 in our DFT code. HSE06 relaxed it at that spin, aiming at forces under 0.05 eV/Å. Each method was then made self-consistent at that one structure and spin, from HSE06's orbitals. The contact term includes VASP's perturbative term for the core's polarisation at O, which VASP finds with a GGA's potential in every method. It leaves out the frozen core's polarisation at Hf, Si and Sn. No quadrupole coupling is given for Hf, as the field gradient there depends too much on the PAW file or on spin–orbit coupling. The calculation is scalar-relativistic, with no spin–orbit coupling, and so has no g shift and no orbital term. It has no vibrations either. Nuclear spins, moments and abundances are from EasySpin's table, after Stone (IAEA INDC(NDS)-0658 and 0650).", "lab_check": "For nuclei other than transition-metal guests' own, the method passed its check against 73 measured couplings of 45 centres: HSE06's median error in a coupling's size was 7%, with 65 within 30%. DD-PBE0's was 7%, r²SCAN's 10% and PBEsol's 19%. HSE06's median error in 16 measured quadrupole couplings' sizes was 8%, and 58 of 71 centres had the point group of their source's model. Signs weren't checked, and many of the measured values were read from abstracts or from others' tables. Another 8 measured centres have no finished calculation.", "known_error": "In tests in HSE06 on a few centres, the largest coupling of the atom with the most spin changed by up to 7% in a cell twice as large (5 centres, in SiC, AlN, Si₃N₄ and HfO₂), by up to 3% with a higher cutoff and finer grids (9 centres), and by under 1% when relaxed further (10). In the first two of those tests, weaker couplings changed by up to 11% and 6%. All of those were at the Γ point. For five more centres in smaller cells of InGaZnO₄, In₂O₃ and ZnO, three of them at a mean-value point, the higher cutoff and finer grids changed none by over 4%. In narrower gaps the spin reaches further, and the errors are larger: for Se⁺ in Si, in PBEsol, 512 sites on a mesh changed the nearest Si's coupling by about 20%, and a weaker one by over a factor of two. Each PAW file was tested on a few small radicals or free ions, against all-electron X2C in PySCF in the same functional, with the coupling's operator by our own code. Each isotope below has VASP's error in a for the worst test with s-like spin, and for the worst with pure p or d spin, whose a comes from polarisation alone, where there was such a test. Those errors are percentages of the all-electron HSE06 value, and a positive one lies on the side away from zero. With p or d spin, much of r²SCAN's and PBEsol's difference from HSE06 in a is this error in the core's treatment, so b and the atoms' spins compare the functionals more fairly. The field gradients weren't tested in that way. Quadrupole couplings of B, Zn, Ga, Ge and In may be somewhat off. Searching 47 defects again, with three times the random moves, found a state that was over 0.1 eV lower at 5 of their 154 stable charges (3%), all in oxides.", "definitions": "Couplings are for H = S·A·I, with the state's whole spin S, and include the sign of the isotope's magnetic moment. The isotropic part a is the contact term. The axial part b is half of the dipolar principal value of largest size, so an axial tensor has a + 2b along its axis and a − b across it. At g = 2, 28.0 MHz splits a line by 1 mT. Vzz is the electric field gradient's principal value of largest size, and η is |Vxx − Vyy|/|Vzz|. In the methods other than HSE06, b and Vzz are from the principal values whose axes lie nearest to HSE06's. An atom's spin is the net spin, in electrons, of all the space that is nearer to it than to any other atom, so a vacancy's is shared among its neighbours. The parts by angular momentum are those within its PAW sphere, which misses much of a diffuse orbital and can take in some of a neighbour's. Places are in Å from the defect's middle. They and the axes are in the Cartesian frame of the primitive cell below. A small v is a vacancy.", "notes": ["In the search this charge was never the lowest, at any Fermi level in the gap, so it would be seen only out of equilibrium, as after light or irradiation."], "structure_in_HSE06": {"in_words": "One Sn lies on an 8-fold site of Hf, with 8 O at 2.20 to 2.40 Å.", "atoms_as_element_x_y_z_spin": ["Sn 0.00 0.00 0.00 0.45", "O -2.17 0.00 0.37 0.07", "O 2.17 0.00 0.37 0.07", "O 0.00 2.17 -0.37 0.07", "O 0.00 -2.17 -0.37 0.07", "O 0.00 1.27 2.03 0.04", "O 0.00 -1.27 2.03 0.04", "O 1.27 0.00 -2.03 0.04", "O -1.27 0.00 -2.03 0.04"]}, "spin_on_all_atoms_by_element": {"HSE06": {"Hf": 0.01, "O": 0.51, "Si": 0.03, "Sn": 0.45}, "DD-PBE0": {"Hf": 0.01, "O": 0.51, "Si": 0.03, "Sn": 0.45}, "r²SCAN": {"Hf": 0.02, "O": 0.51, "Si": 0.03, "Sn": 0.44}, "PBEsol": {"Hf": 0.02, "O": 0.54, "Si": 0.03, "Sn": 0.4}}, "isotopes": {"¹¹⁹Sn": {"I": "1/2", "γ/2π_MHz/T": -15.966, "natural_abundance_percent": 8.59, "tests_on_radicals": {"with s-like spin": {"all_electron_a_in_HSE06_MHz": -4108, "VASP's_error_percent": {"HSE06": -2, "r²SCAN": -3, "PBEsol": 4}}, "with pure p spin": {"all_electron_a_in_HSE06_MHz": -1134, "VASP's_error_percent": {"HSE06": -9, "r²SCAN": -22, "PBEsol": 8}}, "VASP's_error_in_b_in_HSE06_percent": 0}}, "¹⁷O": {"I": "5/2", "γ/2π_MHz/T": -5.774, "Q_barn": -0.0256, "natural_abundance_percent": 0.038, "tests_on_radicals": {"with s-like spin": {"all_electron_a_in_HSE06_MHz": -275, "VASP's_error_percent": {"HSE06": 3, "r²SCAN": 15, "PBEsol": 6}}, "with pure p spin": {"all_electron_a_in_HSE06_MHz": -58.8, "VASP's_error_percent": {"HSE06": 5, "r²SCAN": 69, "PBEsol": 19}}, "VASP's_error_in_b_in_HSE06_percent": 2}}, "²⁹Si": {"I": "1/2", "γ/2π_MHz/T": -8.465, "natural_abundance_percent": 4.6832, "tests_on_radicals": {"with s-like spin": {"all_electron_a_in_HSE06_MHz": -416, "VASP's_error_percent": {"HSE06": 1, "r²SCAN": -5, "PBEsol": 2}}, "with pure p spin": {"all_electron_a_in_HSE06_MHz": -145, "VASP's_error_percent": {"HSE06": 3, "r²SCAN": -15, "PBEsol": 8}}, "VASP's_error_in_b_in_HSE06_percent": -1}}, "¹⁷⁷Hf": {"I": "7/2", "γ/2π_MHz/T": 1.728, "Q_barn": 3.37, "natural_abundance_percent": 18.6, "tests_on_radicals": {"with pure d spin": "none", "with s-like spin": {"all_electron_a_in_HSE06_MHz": 511, "VASP's_error_percent": {"HSE06": 10, "r²SCAN": 10, "PBEsol": 12}}, "VASP's_error_in_b_in_HSE06_percent": -7}}}, "about_the_shells": "No symmetry was imposed on the runs. The approximate point group has those of the crystal's operations that keep the nearby atoms within 0.07 Å (0.2 Å in a flexible network, if its bonds match), and the main spins and their couplings within 15%, in HSE06 or on a mesh if one was run. Spins and tensors are averaged over it, since the supercell and its k-point often have less symmetry than the defect. Where they split like nuclei by more than that, the group found is too low. A shell is the nuclei of one element that lie about as far from the defect's middle and whose principal values match within about 5% of the largest, by symmetry or by chance. Its values are their mean, and its place, neighbours and axis are those of one of them. Only the defect's own atoms, those with the most spin and the most strongly coupled are given, and none that lies nearly as close to the defect's image in the next cell. The values are for one frozen structure, whose spin can be gathered on fewer atoms than ESR finds. A real centre that hops or tunnels between like distortions shows their average, and one on another of the host's sites may differ.", "approximate_point_group": "D2d", "shells": [{"nucleus": "¹¹⁹Sn", "count": 1, "role": "the defect's own and the one with the most spin in HSE06", "place_Å": "0.00 0.00 0.00", "neighbours": "8 O at 2.20 to 2.40 Å", "spin_on_each_atom": {"HSE06": 0.451, "DD-PBE0": 0.453, "r²SCAN": 0.441, "PBEsol": 0.404}, "spin_in_its_sphere_in_HSE06": {"s": 0.679, "p": 0.007, "d": -0.001}, "isotropic_a_MHz": {"HSE06": -32791, "DD-PBE0": -33046, "r²SCAN": -34763, "PBEsol": -29963}, "axial_b_MHz": {"HSE06": -7.25, "DD-PBE0": -7.47, "r²SCAN": -7.36, "PBEsol": -4.27}, "principal_values_in_HSE06_MHz": [-32805, -32784, -32784]}, {"nucleus": "¹⁷O", "count": 4, "place_Å": "2.17 0.00 0.37", "from_the_nearest_atom_with_the_most_spin_Å": 2.2, "neighbours": "1 Si at 1.61 Å, 1 Hf at 2.17 Å and 1 Sn at 2.20 Å", "spin_on_each_atom": {"HSE06": 0.07, "DD-PBE0": 0.071, "r²SCAN": 0.071, "PBEsol": 0.073}, "spin_in_its_sphere_in_HSE06": {"s": 0.012, "p": 0.049}, "isotropic_a_MHz": {"HSE06": -105, "DD-PBE0": -106, "r²SCAN": -106, "PBEsol": -95.3}, "core's_part_of_a_in_HSE06_MHz": 6.56, "axial_b_MHz": {"HSE06": -9.88, "DD-PBE0": -9.94, "r²SCAN": -9.89, "PBEsol": -9.82}, "principal_values_in_HSE06_MHz": [-124, -95.0, -94.6], "axis_of_b_in_HSE06": "1.00 0.00 -0.02", "quadrupole_coupling_eQVzz/h_MHz": {"HSE06": 3.24, "DD-PBE0": 3.22, "r²SCAN": 3.04, "PBEsol": 3.07}, "η_in_HSE06": 0.83}, {"nucleus": "¹⁷O", "count": 4, "place_Å": "0.00 1.27 2.03", "from_the_nearest_atom_with_the_most_spin_Å": 2.39, "neighbours": "1 Si at 1.61 Å, 1 Hf at 2.08 Å and 1 Sn at 2.39 Å", "spin_on_each_atom": {"HSE06": 0.044, "DD-PBE0": 0.044, "r²SCAN": 0.043, "PBEsol": 0.045}, "spin_in_its_sphere_in_HSE06": {"s": 0.003, "p": 0.029}, "isotropic_a_MHz": {"HSE06": -27.2, "DD-PBE0": -27.6, "r²SCAN": -29.1, "PBEsol": -22.4}, "core's_part_of_a_in_HSE06_MHz": 4.68, "axial_b_MHz": {"HSE06": -6.38, "DD-PBE0": -6.43, "r²SCAN": -6.35, "PBEsol": -6.3}, "principal_values_in_HSE06_MHz": [-40.0, -20.9, -20.8], "axis_of_b_in_HSE06": "0.00 0.52 0.85", "quadrupole_coupling_eQVzz/h_MHz": {"HSE06": -3.21, "DD-PBE0": -3.22, "r²SCAN": -3.01, "PBEsol": -2.88}, "η_in_HSE06": 0.57}, {"nucleus": "²⁹Si", "count": 4, "place_Å": "3.33 0.00 1.49", "from_the_nearest_atom_with_the_most_spin_Å": 3.65, "neighbours": "4 O at 1.61 to 1.63 Å", "spin_on_each_atom": {"HSE06": 0.005, "DD-PBE0": 0.005, "r²SCAN": 0.005, "PBEsol": 0.006}, "spin_in_its_sphere_in_HSE06": {"s": 0.002, "p": 0.003, "d": 0.001}, "isotropic_a_MHz": {"HSE06": -16.1, "DD-PBE0": -16.0, "r²SCAN": -16.9, "PBEsol": -17.8}, "axial_b_MHz": {"HSE06": -1.41, "DD-PBE0": -1.42, "r²SCAN": -1.4, "PBEsol": -1.39}, "principal_values_in_HSE06_MHz": [-18.9, -14.7, -14.6], "axis_of_b_in_HSE06": "0.53 0.00 0.85"}, {"nucleus": "¹⁷O", "count": 4, "place_Å": "4.57 0.00 0.44", "from_the_nearest_atom_with_the_most_spin_Å": 4.59, "neighbours": "1 Si at 1.62 Å and 2 Hf at 2.08 to 2.32 Å", "spin_on_each_atom": {"HSE06": 0.008, "DD-PBE0": 0.008, "r²SCAN": 0.009, "PBEsol": 0.01}, "spin_in_its_sphere_in_HSE06": {"s": 0.001, "p": 0.006}, "isotropic_a_MHz": {"HSE06": -9.42, "DD-PBE0": -9.29, "r²SCAN": -10.7, "PBEsol": -10.9}, "core's_part_of_a_in_HSE06_MHz": 0.84, "axial_b_MHz": {"HSE06": -1.3, "DD-PBE0": -1.29, "r²SCAN": -1.39, "PBEsol": -1.51}, "principal_values_in_HSE06_MHz": [-12.0, -8.15, -8.08], "axis_of_b_in_HSE06": "0.97 0.00 0.25", "quadrupole_coupling_eQVzz/h_MHz": {"HSE06": -2.86, "DD-PBE0": -2.87, "r²SCAN": -2.68, "PBEsol": -2.58}, "η_in_HSE06": 0.75}, {"nucleus": "²⁹Si", "count": 2, "place_Å": "0.00 0.00 -3.02", "from_the_nearest_atom_with_the_most_spin_Å": 3.02, "neighbours": "4 O at 1.61 to 1.63 Å", "spin_on_each_atom": {"HSE06": 0.003, "DD-PBE0": 0.003, "r²SCAN": 0.003, "PBEsol": 0.004}, "spin_in_its_sphere_in_HSE06": {"d": 0.002}, "isotropic_a_MHz": {"HSE06": 2.95, "DD-PBE0": 3.0, "r²SCAN": 2.67, "PBEsol": 2.3}, "axial_b_MHz": {"HSE06": -0.77, "DD-PBE0": -0.77, "r²SCAN": -0.77, "PBEsol": -0.78}, "principal_values_in_HSE06_MHz": [3.84, 3.6, 1.4], "axis_of_b_in_HSE06": "0.00 0.00 1.00"}, {"nucleus": "¹⁷⁷Hf", "count": 4, "place_Å": "-6.59 0.00 0.00", "from_the_nearest_atom_with_the_most_spin_Å": 6.59, "neighbours": "8 O at 2.08 to 2.27 Å", "spin_on_each_atom": {"HSE06": 0.001, "DD-PBE0": 0.001, "r²SCAN": 0.002, "PBEsol": 0.002}, "spin_in_its_sphere_in_HSE06": {"d": 0.001}, "isotropic_a_MHz": {"HSE06": 2.9, "DD-PBE0": 2.84, "r²SCAN": 3.15, "PBEsol": 4.1}, "axial_b_MHz": {"HSE06": 0.16, "DD-PBE0": 0.16, "r²SCAN": 0.16, "PBEsol": 0.21}, "principal_values_in_HSE06_MHz": [3.22, 2.77, 2.7], "axis_of_b_in_HSE06": "0.96 0.00 0.29"}, {"nucleus": "¹⁷⁷Hf", "count": 4, "place_Å": "3.28 0.00 -1.50", "from_the_nearest_atom_with_the_most_spin_Å": 3.61, "neighbours": "8 O at 2.08 to 2.32 Å", "spin_on_each_atom": {"HSE06": 0.002, "DD-PBE0": 0.002, "r²SCAN": 0.003, "PBEsol": 0.003}, "spin_in_its_sphere_in_HSE06": {"d": 0.002}, "isotropic_a_MHz": {"HSE06": -1.62, "DD-PBE0": -1.67, "r²SCAN": -1.91, "PBEsol": -0.83}, "axial_b_MHz": {"HSE06": 0.03, "DD-PBE0": 0.02, "r²SCAN": 0.04, "PBEsol": 0.01}, "principal_values_in_HSE06_MHz": [-1.66, -1.63, -1.57]}], "agreement_between_methods": {"about": "Each is against HSE06. The overlap is 1 − Σ|s − s′|/Σ(|s| + |s′|) over all atoms, and is 1 where their spins are the same. The counts and the mean are over the shells above that have a principal value of 5 MHz or more in HSE06, and the mean is of the changes' sizes, in the principal value whose axis lies nearest to that of HSE06's largest. DD-PBE0 has nearly HSE06's share of exact exchange in this host, so their agreement is little test.", "DD-PBE0": {"overlap_of_the_atoms'_spins": 1.0, "shells_with_the_same_sign_of_a": "5 of 5", "same_strongest_shell": true, "mean_change_in_the_largest_principal_value_percent": 1}, "r²SCAN": {"overlap_of_the_atoms'_spins": 0.99, "shells_with_the_same_sign_of_a": "5 of 5", "same_strongest_shell": true, "mean_change_in_the_largest_principal_value_percent": 6}, "PBEsol": {"overlap_of_the_atoms'_spins": 0.95, "shells_with_the_same_sign_of_a": "5 of 5", "same_strongest_shell": true, "mean_change_in_the_largest_principal_value_percent": 11}}, "host_crystal": {"space_group": "I4_1/amd", "primitive_cell_Å": ["3.2906 3.2906 2.9854", "-3.2906 -3.2906 2.9854", "3.2906 -3.2906 -2.9854"], "supercell_matrix": [[3, 1, 1], [-1, 0, 2], [-2, -3, -2]], "nearest_image_Å": 13.7}, "run_times": ["a rough start in PBEsol or PBEsol+U, an HSE06 relaxation, and the couplings in HSE06 and then in the three other methods, in VASP (180 atoms): 15,468 s on 16 vCPUs (AMD EPYC)."]}